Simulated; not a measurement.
{"formula": "Ba4LaCrTi4O15", "space_group": "Cmmm", "property": "magnetic ordering temperature, exchange couplings and magnons", "method": {"name": "r²SCAN linear response, with a classical Monte Carlo", "program": "The DFT code and UppASD 6.0.2", "known_error": "On insulators it came within a fifth of the measured ordering temperature for 10 of 16 in our first test, but within a quarter for only 3 of 11 in a second, where it gave 0.5 to 5 times the measured one."}, "notes": ["The spins are turned slightly, with all the electrons free to relax, and the energy is mapped on E = −Σ J e·e over pairs of unit vectors, so a positive J favours parallel spins.", "The response is on a k-mesh of 30 points, with 512 empty bands and a smearing of 0.05 eV.", "The response leaves out the U with which the crystal was relaxed.", "The Curie–Weiss temperature is much rougher than an ordering temperature, and can have the wrong sign where couplings compete.", "A coupling's neighbours are the number of such pairs that an atom of its first site has, on average.", "With the same couplings, quantum spins S would have mean-field and Curie–Weiss temperatures (S + 1)/S times as large as these classical ones.", "For Cr, Mn, Fe and Ni, r²SCAN's couplings are about 1.1 to 1.7 times too strong (judging by Alaei et al., arXiv:2504.15764). Classical spins order too low, which partly hides that in the temperature.", "The remaining notes are on the crystal's structure and ground state.", "In our tests on oxides, the gap in r²SCAN with a U missed measured ones by 0.5 eV on average, and was about as often too wide as too narrow.", "r²SCAN+U can choose the wrong magnetic order, or give one to a crystal that really has none."], "caution": "Some of these results are doubtful; see the notes after them.", "structure": {"cell": {"a": 5.635, "b": 28.023, "c": 3.975}, "sites": [["Ba", "4i", 0, 0.1996, 0], ["Ba", "4i", 0, 0.4019, 0], ["La", "2a", 0, 0, 0], ["Cr", "2c", 0.5, 0, 0.5], ["Ti", "4j", 0, 0.098, 0.5], ["Ti", "4j", 0, 0.3006, 0.5], ["O", "2b", 0.5, 0, 0], ["O", "4f", 0.25, 0.25, 0.5], ["O", "4i", 0, 0.0958, 0], ["O", "4i", 0, 0.3004, 0], ["O", "8q", 0.2359, 0.0477, 0.5], ["O", "8q", 0.2496, 0.3511, 0.5]], "relaxed_in": "r²SCAN+U (U = 1 eV on Cr and 1.4 eV on Ti)", "starting_structure": "a calculated one from the Alexandria database"}, "values": {"neel_temperature_K": 85, "mean_field_temperature_K": 296, "curie_weiss_temperature_K": -294, "model_keeps_the_order": true, "magnon_bandwidth_meV": 53, "fastest_magnon_speed_km_per_s": 30, "mean_spins_with_what_they_induce_μB": {"Cr": 2.92}, "chief_couplings": [{"pair": "Cr–Cr", "distance_Å": 3.98, "neighbours": 2, "spins": "opposed", "J_meV": -33.5}, {"pair": "Cr–Cr", "distance_Å": 5.64, "neighbours": 2, "spins": "opposed", "J_meV": -4.6}, {"pair": "Cr–Cr", "distance_Å": 7.95, "neighbours": 2, "spins": "parallel", "J_meV": 0.5}]}, "ground_state": {"method": "r²SCAN+U", "program": "dft", "energy_above_hull_meV_per_atom": 8, "magnetic_order": "antiferromagnetic"}, "notes_on_the_results": {"notes": ["In this calculation it is an insulator.", "All of one atom's couplings add up to: Cr +76.6 meV. In such a sum each counts as positive where it favours this order. The model fades them out between 7 and 14 Å, and each sum is of the faded ones, though the chief couplings are given whole. In the model, parallel spins lie 76 meV per spin above this order, with the structure held.", "In the model this order is stable against every small turn, so no spiral, canting or other order lies lower.", "In one direction its order has next to no stiffness, since its layers or chains are hardly coupled or since couplings cancel, and a lone layer or chain of such spins never quite orders. So the Monte Carlo's figure is only an estimate: the temperature at which the order spreads across the finite sample that was simulated, or across one of its layers. Whether and where the real crystal orders would depend on its anisotropy and on quantum fluctuations, which are left out.", "The magnons are from linear spin-wave theory without anisotropy. The long waves' speed in the slowest direction couldn't be settled."]}, "run_times": {"this_property": ["r²SCAN single point (50 atoms, 30 k-points, spin-polarised, light settings): 32 s on 16 vCPUs (AMD EPYC).", "r²SCAN single point with exchange couplings (50 atoms, 30 k-points, spin-polarised): 12 min on 16 vCPUs (AMD EPYC).", "UppASD, classical Heisenberg Monte Carlo temperature scan with the model's ground state and spin waves (2 spins and 30 couplings per cell, supercells of some thousands of spins): 21 s on 16 vCPUs (Intel Xeon).", "Together these used 3.5 vCPU-hours."]}}